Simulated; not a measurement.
{"formula": "C8H5NO2", "space_group": "P-1", "property": "relaxed structure and formation energy", "method": {"name": "r²SCAN+rVV10", "program": "dft", "known_error": "On molecular and organic crystals with hydrogen in our tests, none with a Hubbard U, it put 14 formation energies 0.1 eV per atom below their measured enthalpies, and made volumes 5% too small, on average. Its competing phases and elements may have used any of our builds. Put on one zero, their energies agreed within 0.13 meV per atom in nine of ten, but about one magnetic run in fifty ended in another state."}, "notes": ["The hull is built from a list of measured and predicted phases of these elements, in the same method. Most of those were relaxed by a learned potential and then loosely by DFT, which in a few left the potential's cell as it was.", "The formation energy leaves out zero-point energy, which matters with so much hydrogen.", "The cohesive energy is relative to free atoms, and not to free molecules.", "An organic compound can lie far above the hull and still keep, since its bonds change only over high barriers.", "The groups are judged by their atoms' distances, and leave out bonds to metals.", "A label such as C1 counts that element's sites, in the structure's order.", "The formation energy is relative to graphite, H₂ molecules, O₂ molecules and N₂ molecules.", "In a crystal of molecules, the gap in r²SCAN+rVV10 was typically 35 to 45% narrower than by G₀W₀ in our tests."], "structure": {"cell": {"a": 3.657, "b": 7.132, "c": 12.333, "alpha": 95.21, "beta": 92.82, "gamma": 100.25}, "sites": [["C", "2i", 0.0114, 0.4616, 0.2121], ["C", "2i", 0.0613, 0.8937, 0.2899], ["C", "2i", 0.0767, 0.2635, 0.6553], ["C", "2i", 0.102, 0.4565, 0.6895], ["C", "2i", 0.1804, 0.5473, 0.1281], ["C", "2i", 0.2135, 0.9009, 0.1895], ["C", "2i", 0.2663, 0.5921, 0.6196], ["C", "2i", 0.2826, 0.7442, 0.1115], ["H", "2i", 0.0371, 0.6935, 0.7979], ["H", "2i", 0.0525, 0.0331, 0.3321], ["H", "2i", 0.182, 0.2306, 0.5765], ["H", "2i", 0.2539, 0.451, 0.0628], ["H", "2i", 0.4169, 0.061, 0.0842], ["O", "2i", 0.3213, 0.0729, 0.1577], ["O", "2i", 0.4405, 0.7934, 0.028], ["N", "2i", 0.4011, 0.7083, 0.5667]], "relaxed_in": "r²SCAN+rVV10", "before_relaxation": {"source": "a measured one from the Crystallography Open Database", "space_group": "P-1", "cell": {"a": 3.791, "b": 7.199, "c": 12.631, "alpha": 94.12, "beta": 90.81, "gamma": 99.91}, "sites": [["C", "2i", 0.0135, 0.46, 0.2119], ["C", "2i", 0.0668, 0.8845, 0.2882], ["C", "2i", 0.076, 0.2735, 0.6582], ["C", "2i", 0.1035, 0.4616, 0.6914], ["C", "2i", 0.1805, 0.5467, 0.1297], ["C", "2i", 0.2164, 0.8953, 0.1901], ["C", "2i", 0.2707, 0.5987, 0.6211], ["C", "2i", 0.2811, 0.7428, 0.1129], ["H", "2i", 0.0311, 0.6714, 0.7966], ["H", "2i", 0.059, 0.0005, 0.3248], ["H", "2i", 0.1638, 0.248, 0.5913], ["H", "2i", 0.2393, 0.4647, 0.0751], ["H", "2i", 0.3994, 0.06, 0.0981], ["O", "2i", 0.3278, 0.0681, 0.1589], ["O", "2i", 0.4351, 0.7926, 0.0304], ["N", "2i", 0.4031, 0.711, 0.5684]]}}, "values": {"formation_energy_eV_per_atom": -0.119, "energy_above_hull_meV_per_atom": 336, "cohesive_energy_eV_per_atom": 5.36, "band_gap_eV": 2.44, "gap_is_direct": false, "least_direct_gap_eV": 2.48, "density_g_per_cm3": 1.55, "volume_Å3_per_atom": 9.83, "magnetic_order": "none", "covalent_groups_of_non_metals_per_formula_unit": {"C8H5NO2": 1}, "dimensions_of_bonding": 0, "is_polar": false, "nearest_neighbours_Å": {"H–O": 0.99, "C–H": 1.08, "C–N": 1.16, "C–O": 1.25, "C–C": 1.37}, "neighbours": {"C1, C2, C3 and C5": "1 H at 1.08 to 1.09 Å and 2 C at 1.37 to 1.42 Å (C–C–C 128 to 131°)", "C4": "3 C (1 at 1.39, 1 at 1.41 and 1 at 1.43 Å)", "C6 and C8": "1 O at 1.25 to 1.32 Å and 2 C at 1.38 to 1.47 Å", "C7": "1 N at 1.16 Å and 1 C at 1.43 Å (N–C–C 177°)", "H1, H2, H3 and H4": "1 C at 1.08 to 1.09 Å", "H5": "1 O at 0.99 Å, facing 1 O at 1.84 Å (O–H···O 141°)", "O1": "1 H at 0.99 Å and 1 C at 1.32 Å", "O2": "1 C at 1.25 Å", "N": "1 C at 1.16 Å"}, "lowest_mixture_of_other_formulas": [{"formula": "(NH4)2CO3·H2O", "space_group": "Pnma", "share_of_atoms": 0.531, "formation_energy_eV_per_atom": -0.855, "structure_is_from": "OQMD"}, {"formula": "C", "share_of_atoms": 0.469}], "energy_above_that_mixture_meV_per_atom": 336}, "measured": ["Measured at an unlisted temperature: a = 3.791 Å, b = 7.199 Å, c = 12.631 Å, α = 94.12°, β = 90.81° and γ = 99.91° (Kubo et al., Acta Crystallographica C, 2001; COD 2011966). The relaxed volume is 7.1% smaller. In the measured cell, the relaxed fractional coordinates put every atom but H within 0.08 Å of its measured place, and every H within 0.26 Å. A measured place of H is often rough, above all where it was found with X-rays, which hardly see H and put it too near the atom that it is bonded to.", "Measured: volume 10.58 Å³/atom (296 K, diffraction)."], "notes_on_the_results": {"notes": ["DFT reaches this structure both by itself and after a learned potential has taken the relaxation's first steps. No distortion of lower symmetry was looked for, except any that an order of spins or orbitals brings, so the crystal may be unstable against one.", "Its volume ends 7% smaller than in the measured structure from which it began. The calculation leaves out thermal and zero-point expansion.", "The strongest bonds, judged by their lengths, form separate C₈H₅O₂N groups, and the shortest contact between those is H–O at 1.84 Å. Between atoms other than H it is O–O at 2.69 Å.", "Another structure of this formula, one from the Materials Project in space group P2_1/c, made of separate C₈H₅O₂N molecules whose atoms are bonded differently, lies 133 meV per atom below the crystal. That structure has a formation energy of −0.252 eV per atom and 9.6 Å³ per atom, and is listed with 64 atoms in its primitive cell. On its own mesh of k-points, that structure's gap is 2.9 eV in r²SCAN+rVV10.", "No moments survive from a start with parallel spins.", "The band gap is indirect, from a point near k = (0.29, −0.38, 0.05) to the zone-boundary point k = (0.5, 0, 0). The least direct gap lies at the zone-boundary point k = (0.5, −0.5, 0). Here k is in the reciprocal axes of the conventional cell."]}, "run_times": {"relaxation_and_ground_state": ["The learned potential PET-MAD, first guess at the structure, which DFT may not use (32 atoms): 30 s on 4 vCPUs (AMD EPYC).", "r²SCAN+rVV10 single point, 2 runs (32 atoms, 30 k-points, spin-polarised): 8 s each on 16 vCPUs (AMD EPYC).", "r²SCAN+rVV10 relaxation, 5 runs (32 atoms): from 9 s (36 k-points, 2 steps) to 20 s (144 k-points, 2 steps) on 16 vCPUs (AMD EPYC), summing to 70 s.", "r²SCAN+rVV10 single point with band energies, 3 runs (32 atoms, 36 k-points): from 7 s (bands at 128 k-points) to 10 s (bands at 75 k-points) on 16 vCPUs (AMD EPYC), summing to 26 s.", "Together these used 32 vCPU-minutes."]}}